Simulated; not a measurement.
{"material": "amorphous Tb₀.₉Hf₀.₁O₁.₅₅ on Ga₂AsP", "family": "amorphous insulators on silicon, germanium and other cubic channels", "design": {"channel": "Ga2AsP", "host": "Tb", "guest": "Hf", "share": 0.1, "nitrogen": 0}, "what": "one cell of amorphous Tb₀.₉Hf₀.₁O₁.₅₅", "formula": "Hf4Tb34O59", "method": "Quenched from the melt with the learned potential PET-MAD, which also gave the vibrations, and relaxed with its cell in r²SCAN (our DFT code). The gap with vibrations is from one snapshot, so its difference from the gap at rest is noisy. A gap is at Γ. It passes over one filled level for every 20 anions, and up to as many empty ones that are spread over fewer than ten atoms. The optical permittivity is from r²SCAN in VASP.", "check_against_measurements": {"summary": "This method failed its check, against internal photoemission from one group on 12 channels and photoemission from seven groups on silicon. Between channels, a change in the insulator's conduction edge over the channel's valence edge was 0.68 eV off (root mean square), where 0.5 was allowed and predicting no change gives 0.70. A change of insulator was 0.69 eV off for electrons, against 0.64, and 0.87 for holes, against 0.92. Without silica, both were about twice as far off as predicting no change. Against internal photoemission, the conduction edges of insulators other than silica lay 0.5 eV too low on silicon, on average, and 0.5 eV too high on germanium. Barriers for holes were 0.7 eV too high on average, and Al₂O₃'s and HfO₂'s on silicon 0.9 to 2.3 eV too high. Nine of the alloy channels weren't compared, SiGe among them. The channel's gap, which the barrier for electrons subtracts, is unchecked, as are the density, the permittivity and the bonds.", "properties": {}}, "known_limit": "Where our DFT code holds a lanthanide's 4f shell in the core, it uses pslibrary's PAW files with an added f projector. That projector was set by agreement with VASP, so a repeat in VASP isn't wholly independent.", "caveats": ["The learned potential treated Tb as Y. DFT has Tb with its 4f shell in the core, so the edges leave out any 4f levels.", "By our own rule, a cell is partly crystallised if its cations' strongest Bragg peak is over half a perfect crystal's. Glassy ones have 0.15 to 0.4 of it, and some lie between.", "The hybrid's gaps of these glasses can miss those of real films by about 2 eV either way. Silica's is 9.9 eV against a measured 8.9 (Afanas'ev and Stesmans, 2000)."], "quench_ps": 13.8, "partly_crystallised": false, "density_g_cm3": 8.325, "optical_permittivity_zz": 4.039, "gap_ev": {"r2scan": 4.148, "hse06": 5.109, "dielectric_dependent_pbe0": 5.824, "dielectric_dependent_pbe0_with_vibrations": 5.573}, "cations": {"Hf": {"anions_around": 6.0, "median_bond_angstrom": 2.082}, "Tb": {"anions_around": 6.471, "median_bond_angstrom": 2.318}}, "largest_force_left_ev_angstrom": 0.033, "structure_from_learned_potential": {"lattice_angstrom": [[11.199, 0.0, 0.0], [0.0, 11.199, 0.0], [0.0, 0.0, 11.199]], "sites_fractional": [["O", 0.4216, 0.839, 0.738], ["Tb", 0.6771, 0.6443, 0.8304], ["O", 0.0002, 0.7866, 0.5448], ["O", 0.6375, 0.9815, 0.8343], ["Tb", 0.7229, 0.3978, 0.0926], ["Tb", 0.1035, 0.6077, 0.5863], ["O", 0.5354, 0.065, 0.3048], ["Tb", 0.9015, 0.6656, 0.2674], ["O", 0.2275, 0.7088, 0.4612], ["O", 0.0304, 0.8528, 0.9752], ["Tb", 0.5902, 0.9237, 0.6393], ["O", 0.6365, 0.7346, 0.6656], ["O", 0.4711, 0.5887, 0.4687], ["O", 0.567, 0.7337, 0.263], ["O", 0.018, 0.4779, 0.8839], ["Tb", 0.6192, 0.5477, 0.3412], ["Tb", 0.3498, 0.3743, 0.5616], ["Tb", 0.3939, 0.568, 0.0788], ["O", 0.5576, 0.2938, 0.0152], ["Tb", 0.3989, 0.7514, 0.3697], ["O", 0.7398, 0.3679, 0.3159], ["O", 0.0115, 0.5747, 0.4077], ["Tb", 0.8883, 0.212, 0.2385], ["Hf", 0.6667, 0.7447, 0.1018], ["O", 0.0295, 0.6054, 0.131], ["O", 0.8838, 0.941, 0.7121], ["O", 0.3489, 0.1869, 0.2301], ["O", 0.4181, 0.0981, 0.9649], ["O", 0.2303, 0.6076, 0.976], ["Tb", 0.8938, 0.4117, 0.4527], ["Tb", 0.4017, 0.0686, 0.452], ["O", 0.2395, 0.2975, 0.7124], ["Tb", 0.3496, 0.282, 0.0585], ["O", 0.3192, 0.8768, 0.0437], ["O", 0.938, 0.1994, 0.77], ["O", 0.7126, 0.46, 0.9022], ["O", 0.4768, 0.3023, 0.7148], ["O", 0.7926, 0.8223, 0.2063], ["O", 0.8962, 0.3166, 0.0542], ["Tb", 0.6333, 0.1094, 0.0012], ["Tb", 0.3427, 0.141, 0.7762], ["Tb", 0.2147, 0.465, 0.8332], ["Hf", 0.552, 0.3828, 0.8549], ["O", 0.3007, 0.6716, 0.2153], ["O", 0.8408, 0.0311, 0.311], ["O", 0.5323, 0.693, 0.9856], ["Tb", 0.9271, 0.942, 0.1239], ["O", 0.7054, 0.1942, 0.1599], ["Tb", 0.9689, 0.6703, 0.8985], ["Tb", 0.059, 0.4201, 0.0739], ["O", 0.035, 0.1091, 0.1415], ["O", 0.02, 0.3678, 0.2688], ["O", 0.7377, 0.5858, 0.167], ["O", 0.0781, 0.0116, 0.5487], ["O", 0.2801, 0.5388, 0.6628], ["O", 0.2438, 0.4129, 0.1687], ["O", 0.5259, 0.5382, 0.7669], ["Tb", 0.1704, 0.7631, 0.0837], ["Tb", 0.1249, 0.8692, 0.4116], ["O", 0.68, 0.2306, 0.8088], ["O", 0.16, 0.0651, 0.7927], ["O", 0.7827, 0.6037, 0.4278], ["Hf", 0.7967, 0.0733, 0.7909], ["O", 0.2982, 0.9353, 0.33], ["O", 0.5179, 0.442, 0.1998], ["Tb", 0.394, 0.0022, 0.1681], ["O", 0.5811, 0.9263, 0.0917], ["Tb", 0.8822, 0.0299, 0.5023], ["Tb", 0.0883, 0.2121, 0.6177], ["O", 0.5147, 0.2706, 0.4723], ["Tb", 0.8149, 0.7226, 0.5766], ["O", 0.0076, 0.4161, 0.6208], ["O", 0.2251, 0.4183, 0.426], ["O", 0.7462, 0.8854, 0.495], ["Tb", 0.4643, 0.8762, 0.9188], ["O", 0.9605, 0.2164, 0.4513], ["Tb", 0.1818, 0.2624, 0.3197], ["O", 0.7243, 0.095, 0.6104], ["Tb", 0.4383, 0.6616, 0.6503], ["O", 0.8429, 0.0604, 0.9648], ["O", 0.851, 0.6095, 0.7419], ["O", 0.0422, 0.8235, 0.2434], ["O", 0.1756, 0.2862, 0.9634], ["Tb", 0.8705, 0.3992, 0.7676], ["Tb", 0.0411, 0.1482, 0.9424], ["Tb", 0.6634, 0.9199, 0.3261], ["Tb", 0.5658, 0.2601, 0.2815], ["O", 0.3893, 0.4264, 0.9311], ["Hf", 0.622, 0.2409, 0.6197], ["O", 0.4973, 0.8882, 0.4702], ["O", 0.747, 0.3649, 0.6021], ["O", 0.7854, 0.7357, 0.9669], ["O", 0.4682, 0.084, 0.6356], ["Tb", 0.0713, 0.8984, 0.719], ["O", 0.0962, 0.7091, 0.757], ["Tb", 0.1729, 0.5498, 0.303], ["O", 0.2531, 0.1928, 0.4919]]}, "structure_after_r2scan": {"lattice_angstrom": [[11.0, 0.03, 0.176], [0.03, 11.376, 0.268], [0.176, 0.268, 11.265]], "sites_fractional": [["O", 0.3476, 0.861, 0.7643], ["Tb", 0.6755, 0.6538, 0.8375], ["O", 0.9571, 0.7972, 0.5065], ["O", 0.6366, 0.9923, 0.8256], ["Tb", 0.7232, 0.3979, 0.1003], ["Tb", 0.0874, 0.6033, 0.5845], ["O", 0.5155, 0.0478, 0.3569], ["Tb", 0.8895, 0.6608, 0.2606], ["O", 0.2042, 0.6934, 0.4409], ["O", 0.0443, 0.8488, 0.9476], ["Tb", 0.5919, 0.9442, 0.6265], ["O", 0.621, 0.7601, 0.6846], ["O", 0.462, 0.584, 0.4845], ["O", 0.5353, 0.6813, 0.2405], ["O", 0.0221, 0.4812, 0.8789], ["Tb", 0.6029, 0.5153, 0.3517], ["Tb", 0.3608, 0.4037, 0.563], ["Tb", 0.4035, 0.5667, 0.0914], ["O", 0.5783, 0.2888, 0.0144], ["Tb", 0.3921, 0.7374, 0.371], ["O", 0.7486, 0.3444, 0.304], ["O", 0.993, 0.5666, 0.4062], ["Tb", 0.8999, 0.1952, 0.2385], ["Hf", 0.6553, 0.7426, 0.1083], ["O", 0.0263, 0.5969, 0.1275], ["O", 0.9265, 0.9746, 0.7129], ["O", 0.3557, 0.1846, 0.2358], ["O", 0.4258, 0.1043, 0.9681], ["O", 0.242, 0.6096, 0.9725], ["Tb", 0.8975, 0.396, 0.4456], ["Tb", 0.3449, 0.0238, 0.4877], ["O", 0.2455, 0.3165, 0.7152], ["Tb", 0.3633, 0.2852, 0.0644], ["O", 0.3171, 0.8895, 0.0519], ["O", 0.9381, 0.2163, 0.7737], ["O", 0.7181, 0.4679, 0.9055], ["O", 0.4839, 0.3132, 0.7149], ["O", 0.781, 0.822, 0.2047], ["O", 0.9008, 0.3039, 0.0566], ["Tb", 0.6392, 0.1056, 0.0007], ["Tb", 0.3517, 0.1607, 0.7799], ["Tb", 0.2272, 0.471, 0.8381], ["Hf", 0.5629, 0.3899, 0.8514], ["O", 0.2924, 0.6695, 0.212], ["O", 0.8821, 0.0145, 0.3189], ["O", 0.5297, 0.7078, 0.9805], ["Tb", 0.9283, 0.9266, 0.0926], ["O", 0.6995, 0.1383, 0.1899], ["Tb", 0.969, 0.6717, 0.8855], ["Tb", 0.0633, 0.4192, 0.0746], ["O", 0.0308, 0.0881, 0.1221], ["O", 0.023, 0.3574, 0.2686], ["O", 0.7341, 0.5801, 0.1622], ["O", 0.138, 0.9761, 0.5437], ["O", 0.2725, 0.5552, 0.6627], ["O", 0.2502, 0.4157, 0.1709], ["O", 0.5318, 0.5456, 0.7625], ["Tb", 0.1761, 0.7586, 0.0729], ["Tb", 0.1088, 0.8543, 0.3881], ["O", 0.6894, 0.2425, 0.7985], ["O", 0.1645, 0.0927, 0.7911], ["O", 0.7596, 0.5985, 0.417], ["Hf", 0.8065, 0.0835, 0.7811], ["O", 0.2951, 0.9175, 0.3285], ["O", 0.5174, 0.417, 0.1978], ["Tb", 0.3944, 0.0004, 0.1799], ["O", 0.5774, 0.9257, 0.1088], ["Tb", 0.906, 0.0052, 0.5144], ["Tb", 0.096, 0.2245, 0.6288], ["O", 0.5385, 0.3244, 0.4695], ["Tb", 0.7852, 0.7152, 0.5584], ["O", 0.0089, 0.4132, 0.6145], ["O", 0.2249, 0.4245, 0.4299], ["O", 0.7281, 0.897, 0.489], ["Tb", 0.4561, 0.8899, 0.9163], ["O", 0.9841, 0.2027, 0.4572], ["Tb", 0.1935, 0.2688, 0.3348], ["O", 0.7362, 0.1034, 0.6039], ["Tb", 0.4247, 0.689, 0.6593], ["O", 0.8394, 0.0605, 0.9566], ["O", 0.8481, 0.6168, 0.7285], ["O", 0.0363, 0.8087, 0.2172], ["O", 0.1882, 0.2929, 0.9684], ["Tb", 0.8675, 0.4042, 0.7632], ["Tb", 0.04, 0.167, 0.9416], ["Tb", 0.6912, 0.9629, 0.3031], ["Tb", 0.5551, 0.2377, 0.2995], ["O", 0.4056, 0.4321, 0.9376], ["Hf", 0.6265, 0.2496, 0.616], ["O", 0.4427, 0.8464, 0.5264], ["O", 0.7535, 0.3716, 0.5964], ["O", 0.7878, 0.7423, 0.972], ["O", 0.4688, 0.0988, 0.6296], ["Tb", 0.1289, 0.9042, 0.7414], ["O", 0.0881, 0.7175, 0.7361], ["Tb", 0.1606, 0.5488, 0.2988], ["O", 0.264, 0.2017, 0.5045]]}, "run_times": ["r²SCAN and HSE06 on the channel's crystal in our DFT code (8 atoms): 49 s on 16 vCPUs (AMD EPYC).", "melt, quench and vibrations of the glass with PET-MAD, 6 runs (97 atoms): 772 to 885 s each on 4 vCPUs (Intel Xeon).", "r²SCAN relaxation of the glass in our DFT code, 6 runs (97 atoms): 144 to 736 s each on 16 vCPUs (AMD EPYC, Intel Xeon).", "levels of the glass in our DFT code, once with HSE06 and twice with dielectric-dependent PBE0, 6 runs (97 atoms): 218 to 543 s each on 16 vCPUs (AMD EPYC, Intel Xeon).", "melt and quench of the insulator on the channel with PET-MAD, 10 runs (220 atoms): 652 to 1,135 s each on 16 vCPUs (AMD EPYC, Intel Xeon).", "r²SCAN relaxation of the stack in our DFT code, 10 runs (220 atoms): 231 to 627 s each on 16 vCPUs (AMD EPYC, Intel Xeon)."]}